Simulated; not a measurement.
{"material": "amorphous SiO₂/largely crystalline HfO₂ with an oxide layer of 75% Sr and 25% Pr", "family": "dipole layers between amorphous silica and largely crystalline hafnia", "design": {"dopant": "Sr", "codopant": "Pr", "share": 25}, "added_cations_1e14_per_cm2": {"Pr": 1.81, "Sr": 5.44}, "method": "Learned potentials made this structure. NEP89 quenched the two films, and PET-MAD relaxed them, and then, with every mass set to 25 u, melted the middle of the stack at 5000 K, held it at 3200 K for 4.5 ps, cooled it to 1400 K in 9 ps and then to 100 K, and relaxed it. r²SCAN in our DFT code at 500 eV (PAW, Γ point, dipole correction) then relaxed it for up to 12 steps, towards 0.12 eV/Å. Atoms tagged 0 stayed where the potentials put them, and those tagged 2 moved as one body. The undoped stacks' and crystalline oxides' values were calculated beforehand in our DFT code, with the same PAW files. A threshold shift is the vacuum step of a blank, which is the same stack with a layer of HfO₂, less this stack's. The learned potential is poor for open 4f shells, so it melted La in place of Pr, and only the DFT relaxation tells the two apart. There Pr is trivalent, with its 4f electrons held in the core, so their levels are left out of the gap.", "check_against_measurements": "This method missed its check: for six elements, differences between mean shifts were 0.32 V off, where 0.25 was allowed and predicting no change gives 0.44. That supports a large change's direction, and not its size. The other quantities are unchecked. No measured shift was compared for Pr. Measured with Sr alone, in other stacks: the most negative of five caps of unknown dose (Kirsch et al., Applied Physics Letters, 2008), whose shifts were 0.25 to 0.6 V in size (Sivasubramani et al., VLSI Symposium 2007).", "limits": "There is no silicon channel, gate metal or fixed charge, and the layer was put at the interface by hand. The potentials have no explicit long-range electrostatics. PET-MAD's energies favour large dipoles more than r²SCAN's do, so it probably exaggerates differences between layers. The slab's free faces can set its gap. The melt's height is fixed by an assumed volume for each oxide, which the added thickness mostly repeats.", "note": "This is one small glass. Its step scatters from glass to glass by 0.6 to 1.2 V, depending on the layer, so only the mean of many is a prediction. A state's shares are as our DFT code divides it among the atoms, and another division would give other shares.", "caution": "Some of these results are doubtful; see the notes after them.", "zero_of_the_shifts": "The blank only adds HfO₂ to HfO₂, which should shift nothing, yet its vacuum step lies 0.26 ± 0.05 V from that of the stack with no layer, for an unknown cause. So the zero of these shifts is unsure by about that much, and those from the blank were mostly more negative than the measured ones.", "threshold_shift_of_all_cells_V": {"mean": -0.888, "standard_error": 0.077, "cells": 127, "mean_from_the_stack_with_no_layer": -0.621}, "r2SCAN": {"vacuum_step_hafnia_less_silica_eV": -0.219, "slab_gap_eV": 3.878, "highest_filled_state_shares": {"Si": 0.0, "O": 0.95, "Hf": 0.05, "Sr": 0.0, "Pr": 0.0}, "lowest_empty_state_shares": {"Si": 0.06, "O": 0.56, "Hf": 0.02, "Sr": 0.29, "Pr": 0.07}, "threshold_shift_V": -1.022, "largest_force_left_eV_per_angstrom": 0.089, "dopants": {"Pr": {"effective_coordination_number": 4.42, "oxygen_bond_angstrom": 2.3, "share_of_its_oxygens_on_Si": 0.36, "share_of_its_oxygens_on_Hf": 0.64}, "Sr": {"effective_coordination_number": 4.93, "oxygen_bond_angstrom": 2.49, "share_of_its_oxygens_on_Si": 0.57, "share_of_its_oxygens_on_Hf": 0.48}}, "Si_O_Si_bridges": 43, "oxygens_on_one_Si": 10, "O_O_bonds": 0}, "structure_from_the_learned_potentials": {"cell_angstrom": [10.5, 10.5, 29.0], "elements": "Si Si O O O O Si Si O Si Si Si O O Si O O O O O Si Si Si O Si Si O O Si Si O Si O O O O O Si Si O O O O O O O O O O O Si O Si O O O Si O O O Si O O O O O O O O Si Si O O O O O Hf Hf Hf O O O Hf O O O O O Hf O Hf O Hf O O O O Hf O O Hf O Hf Hf Hf O O Hf Hf O Hf O O O O O Hf O O O O O Hf Hf Hf O Hf O Hf O O O O O O Hf O O O O O Hf O Hf O Sr O Sr Sr O Sr O O O Pr O O O Sr Pr Sr", "tags": "11101110100010000010101010011111000100001110011001001010010111100110010111211111121212222121212112221222111211222212111221212112221111222222112111111111111111111", "positions_angstrom": [[3.635, 1.658, 16.18], [8.163, 1.06, 9.19], [1.971, 5.74, 9.569], [2.651, 1.291, 7.193], [1.619, 0.275, 10.166], [7.08, 6.701, 12.526], [4.341, 8.165, 12.116], [8.625, 1.405, 6.084], [5.769, 8.916, 11.849], [2.862, 2.906, 7.124], [1.826, 6.92, 8.476], [10.411, 3.842, 6.034], [10.03, 6.815, 12.453], [6.499, 3.457, 7.357], [7.624, 4.631, 7.401], [4.256, 3.054, 6.202], [7.015, 5.874, 6.577], [8.949, 10.359, 5.661], [4.637, 2.881, 15.802], [7.37, 8.236, 5.535], [0.183, 0.302, 10.94], [3.783, 0.12, 7.231], [2.573, 4.274, 9.933], [3.461, 9.398, 6.2], [7.118, 8.02, 11.66], [7.291, 8.768, 8.742], [8.755, 1.414, 7.727], [6.311, 0.723, 18.152], [9.519, 5.225, 12.724], [7.634, 4.083, 10.341], [8.888, 5.161, 14.219], [9.803, 8.433, 12.683], [2.096, 7.242, 5.33], [6.136, 8.044, 7.852], [7.091, 1.838, 5.598], [2.27, 2.471, 13.081], [9.135, 4.276, 6.947], [0.604, 6.722, 5.818], [6.324, 7.329, 6.388], [3.176, 3.6, 8.582], [3.883, 0.461, 15.154], [0.303, 9.426, 11.856], [7.733, 2.444, 9.982], [7.843, 4.937, 8.965], [9.776, 2.42, 5.452], [7.493, 7.921, 10.086], [3.284, 9.065, 11.192], [1.421, 3.504, 6.617], [3.222, 7.095, 7.653], [8.766, 4.522, 11.451], [3.409, 7.758, 6.175], [8.639, 8.682, 7.782], [4.945, 5.095, 11.806], [4.869, 7.239, 5.666], [3.672, 1.015, 17.741], [10.0, 7.893, 5.553], [8.78, 8.806, 6.134], [1.63, 8.35, 9.227], [7.026, 10.352, 8.989], [6.203, 4.454, 10.981], [1.088, 2.926, 12.125], [8.887, 9.393, 19.81], [1.384, 3.365, 10.583], [5.224, 0.85, 7.006], [3.758, 9.966, 8.692], [8.308, 8.956, 12.329], [3.677, 4.337, 11.092], [0.204, 5.249, 5.197], [0.657, 6.54, 7.435], [2.616, 9.523, 9.775], [5.748, 2.313, 6.485], [9.378, 0.349, 10.026], [3.688, 5.946, 19.912], [6.227, 2.442, 20.109], [7.897, 2.441, 23.798], [3.677, 2.399, 19.914], [7.398, 5.943, 18.289], [4.851, 4.169, 19.647], [4.782, 7.706, 19.655], [8.76, 4.327, 17.986], [1.932, 9.235, 16.34], [2.647, 5.945, 23.791], [9.956, 7.66, 19.693], [10.339, 2.444, 23.74], [0.918, 9.416, 20.12], [7.899, 5.939, 23.793], [2.641, 9.444, 23.795], [10.293, 7.696, 21.784], [9.044, 7.692, 23.37], [0.37, 4.224, 12.89], [6.457, 9.44, 22.27], [3.416, 7.631, 18.033], [9.045, 0.69, 23.372], [0.942, 5.897, 20.09], [7.57, 4.187, 21.981], [8.863, 5.965, 19.896], [7.178, 9.363, 16.192], [3.791, 0.692, 23.37], [5.043, 0.691, 21.786], [7.572, 0.688, 21.984], [2.19, 2.494, 18.509], [5.044, 7.69, 21.784], [3.791, 7.693, 23.367], [3.793, 4.193, 23.372], [10.06, 0.644, 19.645], [6.189, 9.474, 20.098], [1.678, 5.766, 16.259], [1.208, 5.945, 22.264], [7.44, 9.408, 18.267], [6.186, 5.917, 20.034], [6.457, 5.939, 22.269], [7.571, 7.692, 21.982], [5.043, 4.191, 21.787], [10.294, 0.692, 21.785], [0.906, 7.682, 18.266], [10.34, 5.944, 23.737], [2.257, 5.865, 18.428], [8.014, 2.526, 16.156], [3.7, 9.576, 19.641], [2.321, 7.696, 21.976], [2.322, 0.695, 21.979], [3.413, 4.195, 18.143], [6.456, 2.438, 22.27], [7.546, 2.422, 18.232], [1.205, 9.445, 22.265], [0.914, 2.449, 20.158], [4.937, 0.758, 19.641], [10.335, 9.445, 23.74], [1.208, 2.444, 22.267], [2.646, 2.444, 23.796], [0.878, 4.111, 18.216], [8.762, 7.61, 17.867], [6.877, 5.922, 16.298], [6.223, 4.06, 18.114], [5.082, 9.44, 23.738], [9.044, 4.189, 23.368], [5.088, 2.44, 23.744], [5.09, 5.944, 23.743], [7.892, 9.441, 23.803], [2.322, 4.194, 21.981], [2.128, 2.397, 16.266], [9.999, 4.223, 19.693], [10.294, 4.19, 21.782], [2.118, 9.409, 18.392], [3.852, 8.335, 13.63], [8.779, 0.371, 15.534], [4.488, 6.659, 11.534], [2.457, 10.483, 13.415], [7.63, 7.444, 14.747], [9.948, 8.8, 14.254], [10.245, 3.873, 16.094], [6.132, 7.753, 18.18], [1.065, 0.7, 18.282], [4.99, 4.745, 13.376], [6.52, 4.051, 15.192], [8.926, 2.414, 19.724], [8.847, 0.556, 17.914], [0.132, 1.56, 11.988], [2.939, 4.261, 14.621], [0.505, 7.619, 16.02], [4.535, 8.817, 16.006]]}, "structure_after_r2SCAN": {"cell_angstrom": [10.5, 10.5, 29.0], "elements": "Si Si O O O O Si Si O Si Si Si O O Si O O O O O Si Si Si O Si Si O O Si Si O Si O O O O O Si Si O O O O O O O O O O O Si O Si O O O Si O O O Si O O O O O O O O Si Si O O O O O Hf Hf Hf O O O Hf O O O O O Hf O Hf O Hf O O O O Hf O O Hf O Hf Hf Hf O O Hf Hf O Hf O O O O O Hf O O O O O Hf Hf Hf O Hf O Hf O O O O O O Hf O O O O O Hf O Hf O Sr O Sr Sr O Sr O O O Pr O O O Sr Pr Sr", "tags": "11101110100010000010101010011111000100001110011001001010010111100110010111211111121212222121212112221222111211222212111221212112221111222222112111111111111111111", "positions_angstrom": [[3.89, 1.282, 15.836], [8.164, 1.031, 9.173], [1.948, 5.728, 9.562], [2.651, 1.291, 7.193], [1.621, 0.271, 10.09], [7.123, 6.562, 12.428], [4.298, 8.035, 12.008], [8.625, 1.405, 6.084], [5.751, 8.812, 11.953], [2.862, 2.906, 7.124], [1.826, 6.92, 8.476], [10.411, 3.842, 6.034], [10.061, 6.693, 12.384], [6.499, 3.457, 7.357], [7.624, 4.631, 7.401], [4.256, 3.054, 6.202], [7.015, 5.874, 6.577], [8.949, 10.359, 5.661], [4.847, 2.526, 15.459], [7.37, 8.236, 5.535], [0.178, 0.223, 10.83], [3.783, 0.12, 7.231], [2.533, 4.249, 9.923], [3.461, 9.398, 6.2], [7.104, 7.946, 11.678], [7.291, 8.768, 8.742], [8.755, 1.414, 7.727], [6.476, 0.437, 17.752], [9.586, 5.087, 12.625], [7.624, 4.026, 10.294], [8.971, 4.982, 14.111], [9.866, 8.327, 12.553], [2.096, 7.242, 5.33], [6.136, 8.044, 7.852], [7.091, 1.838, 5.598], [2.234, 2.204, 12.935], [9.135, 4.276, 6.947], [0.604, 6.722, 5.818], [6.324, 7.329, 6.388], [3.176, 3.6, 8.582], [4.183, 0.081, 14.833], [0.279, 9.28, 11.611], [7.744, 2.4, 9.957], [7.843, 4.937, 8.965], [9.776, 2.42, 5.452], [7.489, 7.954, 10.101], [3.297, 8.994, 11.108], [1.421, 3.504, 6.617], [3.222, 7.095, 7.653], [8.763, 4.426, 11.393], [3.409, 7.758, 6.175], [8.639, 8.682, 7.782], [4.956, 5.044, 11.698], [4.869, 7.239, 5.666], [3.868, 0.667, 17.399], [10.0, 7.893, 5.553], [8.78, 8.806, 6.134], [1.606, 8.361, 9.174], [7.026, 10.352, 8.989], [6.153, 4.32, 10.858], [1.085, 2.756, 12.008], [9.045, 9.07, 19.362], [1.352, 3.28, 10.485], [5.224, 0.85, 7.006], [3.758, 9.966, 8.692], [8.322, 8.833, 12.404], [3.598, 4.304, 11.12], [0.204, 5.249, 5.197], [0.657, 6.54, 7.435], [2.61, 9.511, 9.746], [5.748, 2.313, 6.485], [9.372, 0.256, 9.928], [3.833, 5.621, 19.504], [6.375, 2.142, 19.683], [8.032, 2.128, 23.378], [3.82, 2.094, 19.521], [7.524, 5.636, 17.921], [4.993, 3.85, 19.231], [4.928, 7.39, 19.266], [8.912, 4.048, 17.576], [2.1, 8.95, 15.957], [2.782, 5.632, 23.371], [10.113, 7.35, 19.28], [10.473, 2.131, 23.321], [1.062, 9.114, 19.707], [8.034, 5.626, 23.373], [2.775, 9.132, 23.375], [10.427, 7.383, 21.364], [9.178, 7.38, 22.95], [0.418, 4.082, 12.777], [6.591, 9.128, 21.85], [3.599, 7.304, 17.631], [9.179, 0.377, 22.953], [1.079, 5.568, 19.667], [7.704, 3.874, 21.561], [9.004, 5.684, 19.488], [7.192, 9.067, 15.846], [3.925, 0.379, 22.951], [5.178, 0.378, 21.366], [7.707, 0.375, 21.564], [2.354, 2.167, 18.107], [5.178, 7.377, 21.364], [3.926, 7.381, 22.948], [3.928, 3.88, 22.952], [10.219, 0.339, 19.212], [6.347, 9.209, 19.696], [1.805, 5.453, 15.903], [1.342, 5.633, 21.844], [7.58, 9.15, 17.88], [6.326, 5.578, 19.635], [6.592, 5.627, 21.849], [7.706, 7.379, 21.562], [5.178, 3.878, 21.368], [10.429, 0.379, 21.365], [1.109, 7.371, 17.907], [10.474, 5.632, 23.318], [2.409, 5.546, 18.022], [8.14, 2.276, 15.746], [3.86, 9.247, 19.262], [2.456, 7.383, 21.556], [2.457, 0.382, 21.559], [3.572, 3.878, 17.713], [6.591, 2.125, 21.851], [7.702, 2.122, 17.832], [1.339, 9.132, 21.845], [1.057, 2.133, 19.738], [5.09, 0.447, 19.241], [10.47, 9.132, 23.32], [1.342, 2.131, 21.847], [2.78, 2.132, 23.376], [1.035, 3.766, 17.799], [8.982, 7.263, 17.332], [6.777, 5.736, 16.001], [6.386, 3.759, 17.692], [5.216, 9.128, 23.318], [9.179, 3.876, 22.948], [5.222, 2.128, 23.324], [5.224, 5.632, 23.324], [8.027, 9.128, 23.383], [2.456, 3.881, 21.561], [2.357, 1.967, 15.876], [10.153, 3.919, 19.276], [10.428, 3.877, 21.362], [2.295, 9.102, 17.999], [3.651, 7.986, 13.455], [8.587, 0.127, 14.972], [4.589, 6.597, 11.294], [2.257, 10.143, 13.653], [7.865, 7.163, 14.646], [10.228, 8.767, 14.063], [10.385, 3.515, 15.705], [6.352, 7.459, 17.882], [1.242, 0.385, 17.884], [5.068, 4.703, 13.258], [6.62, 3.827, 14.928], [9.082, 2.108, 19.301], [9.005, 0.266, 17.454], [0.028, 1.469, 11.876], [3.086, 3.949, 14.415], [0.595, 7.31, 15.719], [4.716, 8.358, 15.635]]}, "notes_on_the_results": {"known_limit": "Where our DFT code holds a lanthanide's 4f shell in the core, it uses pslibrary's PAW files with an added f projector. That projector was set by agreement with VASP, so a repeat in VASP isn't wholly independent. "}, "run_times": ["melt and quench of 2 cells with the learned potential PET-MAD, 64 runs (161 atoms): 2,069 to 5,123 s each on 4 vCPUs (AMD EPYC, Intel Xeon).", "r²SCAN relaxation in our DFT code, 127 runs (161 atoms): 134 to 1,292 s each on 16 vCPUs (AMD EPYC, Intel Xeon).", "HSE06 single point in our DFT code, 4 runs (161 atoms): 418 to 782 s each on 16 vCPUs (AMD EPYC, Intel Xeon)."]}